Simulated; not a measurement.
{"formula": "La2AgCuO2Se2", "space_group": "P-4m2", "property": "large polarons", "method": {"name": "r²SCAN, by Fröhlich's model and Feynman's solution of it, from the band masses, the Born charges and the vibrations at Γ", "program": "dft", "known_error": "In our tests on six simple semiconductors and halides, the electrons' coupling lay within 20% of the value that follows from measurements in five (listed by Devreese, arXiv:cond-mat/0004497) and was half of it in CuCl (whose measured phonon we took from memory), and holes, edges of d or f bands and compounds of Pb, Bi or Po weren't tested."}, "notes": ["Spin–orbit coupling is left out. Where an edge is made of the levels of Se, other than s levels, it can change that carrier's mass severalfold, and the other values change with the mass.", "Masses are in electron masses, at the polar phonons' energy from each band edge, and α is the Fröhlich coupling. The model leaves out short-range forces, which can trap a carrier whatever its α.", "The remaining notes are on the crystal's structure and ground state.", "r²SCAN binds monovalent Cu in oxides too weakly against divalent Cu and the metal, by about 0.1 eV for each Cu atom in our test against measurement. So it makes Cu₂O unstable against CuO and Cu, though the real one is stable.", "r²SCAN puts Cu's and Ag's filled d levels too high, so such a compound's gap is typically 0.6 to 1.1 eV too narrow, and can close."], "caution": "Some of these results are doubtful; see the notes after them.", "structure": {"cell": {"a": 4.096, "c": 9.142}, "sites": [["Ag", "1a", 0, 0, 0], ["La", "2g", 0, 0.5, 0.3664], ["Cu", "1b", 0.5, 0.5, 0], ["O", "1c", 0.5, 0.5, 0.5], ["O", "1d", 0, 0, 0.5], ["Se", "2g", 0, 0.5, 0.8163]], "relaxed_in": "r²SCAN", "starting_structure": "a calculated one from the Open Quantum Materials Database"}, "values": {"electron_frohlich_coupling": null, "electron_polaron_binding_meV": null, "electron_polaron_mass_m_e": null, "hole_frohlich_coupling": null, "hole_polaron_binding_meV": null, "hole_polaron_mass_m_e": null, "mean_longitudinal_polar_phonon_meV": null}, "ground_state": {"method": "r²SCAN", "program": "dft", "energy_above_hull_meV_per_atom": 29, "magnetic_order": "none"}, "notes_on_the_results": {"notes": ["A polar vibration is so soft that the coupling depends on small errors in the forces. The lowest polar one lies at 7i cm⁻¹, and its kinetic energy is 34% Ag, 29% Se, 24% Cu and 12% La. Adding (2.5 meV)² to the square of each vibration's energy changes the coupling by more than our limit of 8%.", "ε∞ is 6.88 and ε₀ is too large to be sure of, and 1/ε∞ − 1/ε₀, as a mean over directions, is 0.151. The longitudinal polar modes that screen most lie between 2 and 61 meV. One mean stands for them only roughly. Of all this, only ε∞ counts as a value.", "Electrons, at Γ: the conductivity mass is 0.30, and α uses ⟨√m⟩² = 0.30. Summed over the polar modes, α is 3.43, and with a mean phonon of 13 meV the length √(ħ/2mω) is 31.3 Å. The polaron is bound by 46.3 meV, and its mass is 0.63. None of these numbers for the electrons counts as a value, since they rest on that soft vibration.", "Holes, at Γ: the conductivity mass is 0.76, and α uses ⟨√m⟩² = 0.86, over 2 bands. Summed over the polar modes, α is 5.80, and with a mean phonon of 13 meV the length √(ħ/2mω) is 18.7 Å. The polaron is bound by 82.3 meV, and its mass is 6.5. The bands' mixing, which is left out, would make the polaron heavier. By direction and band, the masses run from about 0.28 to 2.4 or more, so one mass stands for them only roughly. The polaron's binding and mass are unsure, since so strongly coupled a carrier may well trap itself and hop, which a large polaron's model doesn't describe. None of these numbers for the holes counts as a value, since they rest on that soft vibration.", "The lowest vibration at Γ, at 7i cm⁻¹, is too near zero to tell whether the crystal would distort."]}, "run_times": {"this_property": ["r²SCAN DFPT Γ-point phonons, permittivity and Born charges with their ground state (8 atoms, 100 k-points, further k-points of its own for the field's response): 35 s on 16 vCPUs (AMD EPYC).", "r²SCAN DFPT Γ-point phonons with their ground state (8 atoms, 384 k-points): 53 s on 16 vCPUs (AMD EPYC).", "r²SCAN single point with band energies (8 atoms, 64 k-points, bands at 49 k-points): 24 s on 4 vCPUs (Intel Xeon).", "Together these used 25 vCPU-minutes."]}}